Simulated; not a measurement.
{"formula": "Sb2O3", "space_group": "Pccn", "property": "point defect", "of": {"defect": "interstitial Li"}, "method": {"name": "HSE06 supercell at one k-point, with the atoms held where r²SCAN left them after a search in PBEsol, and corrected for its size", "program": "VASP 6.6.1, with our DFT code for the band gap and the permittivities, and pydefect 0.10.1 for the correction"}, "notes": ["Only its likeliest places were calculated, so a lower one may have been missed. Only the nearest neighbours are listed, so longer bonds may be left out.", "The remaining notes are on the crystal's structure and ground state.", "The gap in r²SCAN is typically 20 to 30% too narrow, by our tests."], "caution": "Some of these results are doubtful; see the notes after them.", "structure": {"cell": {"a": 5.029, "b": 12.519, "c": 5.438}, "sites": [["Sb", "8e", 0.0465, 0.1274, 0.1786], ["O", "4c", 0.25, 0.25, 0.0247], ["O", "8e", 0.152, 0.0592, 0.8567]], "relaxed_in": "r²SCAN", "starting_structure": "a measured one from the Crystallography Open Database"}, "values": {"host_band_gap_eV": 3.19, "stable_charges": [1, 0], "further_charges_may_be_stable": true, "transition_levels": [{"charges": "+1/0", "above_valence_band_eV": null, "below_conduction_band_eV": null}]}, "ground_state": {"method": "r²SCAN", "program": "our DFT code", "energy_above_hull_meV_per_atom": 0, "magnetic_order": "none"}, "notes_on_the_results": {"notes": ["Charges from +1 to −1 were calculated, in a supercell of 80 atoms whose images lie 10.9 Å apart. There, at one mean-value k-point, away from Γ, VASP relaxed nine defect structures with PBEsol, and then, with r²SCAN, the best at each charge that the defect held. A relaxation stops, often at its first step in the second functional, once it is predicted to gain under 4 meV more in the first or 8 meV in the second, and that gain is counted. One that runs out of steps may have up to 50 meV left. The size correction (after Kumagai and Oba) uses a static permittivity taken as 13 to over 200 by axis. In our DFT code's perturbation theory with r²SCAN a polar vibration is too near zero in frequency to fix the permittivity, and that vibration is taken as real and very soft.", "VASP then ran HSE06 on two of the defect's structures and on the perfect cell, with the atoms held. Those are the states that were stable in r²SCAN or might become so, and the hybrid hasn't tested any other charge. The valence-band top is the perfect cell's highest level, moved by r²SCAN's step from its k-point to the true top, and the gap of 3.2 eV is HSE06's by our DFT code. These values leave out spin–orbit coupling, which hardly changes the ground state's gap.", "As the Fermi level rises through the gap, the defect's charge goes from +1 to 0. (+1/0) isn't settled: at a charge of 0, the study in r²SCAN, with self-interaction taken out, traps its electron, and the hybrid binds it less than that study does, and by under 0.6 eV if at all, on a structure from that study. It isn't known whether the defect can turn negative.", "Counting from the valence-band top, the study from r²SCAN's energies, in the same gap, has (+1/0) at 2.69 eV. That study's energy at a charge of 0 isn't plain r²SCAN's, whose self-interaction tends to spread a carrier. The trapped electron's energy is taken from its orbital, as calculated in the same structure without that carrier. Not all of that study's levels are settled.", "At a charge of +1, it has 4 O at 1.94 to 2.07 Å.", "With self-interaction taken out, the study in r²SCAN traps an electron 0.50 eV from the conduction-band bottom, at a charge of 0. Methods can differ by half an eV or more on such a carrier, even on one structure.", "These further numbers aren't settled. A state at a charge of 0 isn't counted, since a carrier is bound less than in r²SCAN with its self-interaction taken out. If it is counted, then by HSE06's own states, at +1 and 0, (+1/0) lies 0.19 eV below the conduction-band bottom.", "No starting structure put a second electron into the first one's distortion, so a state with two may lie lower than any here, which would deepen its level or add one.", "HSE06 often makes so wide a gap too narrow, by a few tenths of an eV or, in the widest, by over 2 eV, so levels may lie further from one edge or both than is given, and one just inside the true gap may be missed.", "Another form of this crystal is 2 meV per atom lower, so this one may be unstable to a distortion that this supercell can't hold."], "on_the_method": {"known_error": "This sort of defect wasn't checked systematically, but donors' levels deeper than 0.1 eV were 0.3 eV from measured ones on average, and anion vacancies' 0.5 eV."}}, "run_times": {"this_property": ["Our DFT code, r²SCAN single point, 2 runs (20 atoms): 15 s (36 k-points) and 28 s (120 k-points) on 4 vCPUs (AMD EPYC).", "Our DFT code, HSE06 single point (20 atoms, 36 k-points): 77 s on 16 vCPUs (AMD EPYC).", "Our DFT code, r²SCAN single point with band energies (20 atoms, 64 k-points, bands at 4 k-points): 23 s on 4 vCPUs (AMD EPYC).", "Our DFT code, r²SCAN DFPT Γ-point phonons, permittivity and Born charges with their ground state (20 atoms, 48 k-points, further k-points of its own for the field's response): 67 s on 16 vCPUs (AMD EPYC).", "Our DFT code, r²SCAN DFPT Γ-point phonons with their ground state (20 atoms, 160 k-points): 1.9 min on 16 vCPUs (AMD EPYC).", "pydefect, finite-size charge corrections, 16 runs: 2 to 5 s each on 4 vCPUs, summing to 50 s.", "Its runs, timed or not, include those on the perfect crystal, and the semilocal search for the defect's structures."]}}